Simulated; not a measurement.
{"material": "amorphous InGaZnO₄", "defect": "As in place of Ga", "method": "These results are calculated by density functional theory, in the hybrid HSE06 unless a key names another functional. The film is modelled by 6 periodic cells, with no surface, which were chosen from 8 for a low energy and a wide gap. First the learned potential PET-MAD-S 1.6 quenched them from the melt at about 60 K/ps, with springs to keep hot anions from pairing. r²SCAN then aged each by keeping whichever of over 100 local disturbances lowered it, and r²SCAN+rVV10 relaxed it to zero stress. Plain r²SCAN then relaxed its atoms once more. Each site is a random Ga atom of a cell. The film only relaxes about the defect, and isn't melted or annealed with it, so an impurity that was there during growth may be bonded otherwise. Our plane-wave PAW DFT code relaxed each charge at fixed volume and spin, first in r²SCAN (500 eV) from distorted starts and from the neighbouring charges' structures, and then in HSE06 (450 eV) from the best of those, at the k-point (¼, ¼, ¼), with Γ too for the band edges. Spin–orbit coupling and zero-point motion are left out. Charged cells have Kumagai and Oba's correction, and vertical levels that of Gake et al., both in our own code, with the film's dielectric constants from perturbation theory in r²SCAN, at Γ in one to three of its cells.", "known_error": "In our tests, mostly on vacancies, H and main-group guests in oxides and nitrides, a site's thermodynamic level in HSE06 moved by 0.05 eV in VASP at the same structures (root mean square), by 0.2 in a cell four times as large, and by 0.2 with 60% more starts, which moved a mean of six sites by 0.1. Most hardly moved, and a few by 1 eV or more. Those starts moved HSE06's vertical levels by 0.4 eV, and formation energies in both HSE06 and r²SCAN by 0.2, apart from two sites in Si₃N₄. Where we compared them, HSE06's gaps of such cells lay from about 1.5 eV under measured ones (SiO₂ and AlN) to about 1 over (Nb₂O₅), so whether a level near an edge is in a real film's gap isn't settled.", "check_against_measurements": "In HSE06, eleven vertical levels in amorphous oxides were 0.9 eV from measured absorption, photoemission and detrapping energies (root mean square), which misses our bar of 0.6, though an absorption also has the attraction that these leave out. The error in a change was 1.2 eV, against 2.1 for predicting none. HSE06's thermodynamic levels in two silicate glasses failed against redox potentials in melts: under 80% of pairs were in order, and changes were worse than predicting none. A melt compensates each charge and these cells don't, and the errors follow the defect's charge, by about 1 eV for each unit.", "definitions": "A level is the Fermi level at which two relaxed charges are equal in energy, whatever barrier lies between them. A vertical level keeps the atoms of its first charge, and has no attraction between electron and hole. Each method's edges are its own highest filled and lowest empty levels of the same cell with nothing added. They can be tail states, and they and the film's own traps can lie on the miscoordinated atoms that a fast quench leaves. U is the level at which a charge gains an electron less that at which it loses one. It is given only at sites where every carrier is on or beside the defect, and the spin on the As changes in both steps with no bond between anions made or broken, so its mean needn't be the difference of the mean levels. A carrier counts as spread if under about half of it lies in a sphere of 15 atoms' volume. So small a cell can't hold a shallow, hydrogen-like state. A state with no unpaired electron is spin-restricted. Each method has its own state of each charge, which is the lowest that it found, except that one with a spread carrier has to be 0.7 eV lower to count, and one with a carrier trapped elsewhere 0.5 eV. Charges that weren't tried can be lower, as the film itself can trap further carriers. A bond is any contact within 0.45 Å of the covalent radii's sum that no third atom bridges at over 80°. Formation energies have the Fermi level at the method's own valence edge, and exchange atoms with black As and α-Ga. They leave out what the glass itself gained, where undoing the defect shows a gain. If the As held all the change, its formal valence would be the charge plus 3. An atom's spin or share is that in its Voronoi cell.", "charges_tried": ["+2", "+1", "0", "−1"], "site": "3 of 6", "place_angstrom": [1.56, 3.1, 3.45], "bonds_of_the_Ga_that_was_there_in_r2scan": "O at 1.85, O at 1.89, O at 1.96, O at 2.03, O at 2.10 Å", "the_host_cells_atoms_by_number_of_bonds_in_r2scan": {"Ga": {"4": 9, "5": 6}, "In": {"5": 5, "6": 10}, "O": {"3": 24, "4": 36}, "Zn": {"4": 10, "5": 5}}, "structure_before_relaxing_made_from_the_r2scan_host": {"lattice_angstrom": [[11.193, -0.262, -0.136], [-0.263, 10.803, -0.078], [-0.131, -0.079, 10.673]], "positions_angstrom": {"Ga1": [0.13, 7.38, 0.63], "Ga2": [2.57, 9.74, 6.59], "Ga3": [3.86, 1.04, 4.49], "Ga4": [5.54, 6.13, 0.78], "Ga5": [6.96, 1.76, 7.5], "Ga6": [9.32, 9.32, 11.38], "Ga7": [7.17, 3.53, 2.09], "Ga8": [4.3, 9.15, 3.38], "Ga9": [9.48, 0.46, 6.67], "Ga10": [9.74, 8.74, 3.86], "Ga11": [3.21, 8.13, 0.65], "Ga12": [6.94, 7.1, 3.56], "Ga13": [5.36, 2.3, 10.32], "Ga14": [8.97, 8.47, 6.85], "In15": [2.09, 1.77, 6.79], "In16": [7.76, 2.2, 4.61], "In17": [4.68, 3.79, 7.03], "In18": [1.55, 6.71, 3.29], "In19": [4.29, 6.9, 5.77], "In20": [10.52, 3.91, 1.05], "In21": [4.56, 4.21, 3.6], "In22": [0.8, 10.43, 9.0], "In23": [10.08, 5.67, 8.34], "In24": [3.47, 1.12, 1.37], "In25": [7.38, 5.16, 6.05], "In26": [1.71, 4.87, 6.41], "In27": [4.36, 10.01, 8.98], "In28": [6.05, 9.75, 5.97], "In29": [10.47, 2.58, 8.89], "O30": [6.67, 5.79, 10.16], "O31": [5.87, 8.57, 9.52], "O32": [6.16, 5.68, 4.44], "O33": [0.9, 1.2, 2.87], "O34": [2.98, 0.22, 8.07], "O35": [9.38, 7.53, 10.98], "O36": [10.04, 7.03, 6.79], "O37": [8.85, 4.21, 4.88], "O38": [2.71, 8.86, 9.72], "O39": [5.22, -0.16, 4.45], "O40": [5.42, 5.82, 7.2], "O41": [2.51, 4.77, 2.8], "O42": [8.6, 4.72, 1.95], "O43": [3.66, 4.84, 5.39], "O44": [9.15, 9.92, 8.02], "O45": [8.77, 7.16, 3.83], "O46": [5.62, 4.69, 1.85], "O47": [3.22, 7.77, 4.12], "O48": [0.42, 6.83, 9.6], "O49": [-0.2, 3.56, 3.12], "O50": [3.35, 2.34, 3.22], "O51": [8.77, 1.85, 7.92], "O52": [-0.13, 6.12, 1.99], "O53": [9.45, 4.27, 9.84], "O54": [0.45, 5.91, 4.91], "O55": [8.03, 5.49, 7.95], "O56": [7.86, 10.2, 0.2], "O57": [9.86, 1.55, 5.19], "O58": [4.2, 8.91, 6.79], "O59": [9.37, 9.59, 5.44], "O60": [5.9, 2.95, 8.68], "O61": [3.92, 3.08, 0.32], "O62": [7.15, 2.77, 0.35], "O63": [11.04, 4.04, 7.35], "O64": [5.83, 8.32, 4.36], "O65": [7.58, 0.6, 5.98], "O66": [0.3, 1.29, 7.91], "O67": [6.65, 3.17, 6.26], "O68": [9.58, 9.92, 2.47], "O69": [3.78, 6.37, 0.36], "O70": [10.19, 1.86, 0.18], "O71": [6.25, 0.13, 8.1], "O72": [2.97, 10.47, 2.74], "O73": [1.63, 8.0, 1.54], "O74": [8.46, 1.89, 2.61], "O75": [1.28, 3.08, 5.32], "O76": [-0.26, 9.97, 10.75], "O77": [1.03, 9.05, 7.35], "O78": [1.89, 1.07, 10.51], "O79": [2.33, 6.77, 6.89], "O80": [4.07, 2.02, 6.03], "O81": [2.71, 3.54, 7.93], "O82": [0.37, 8.59, 4.12], "O83": [4.63, 8.82, 1.57], "O84": [7.16, 8.22, 7.02], "O85": [6.14, 2.79, 3.45], "O86": [6.78, 7.31, 1.72], "O87": [5.08, 0.62, 0.07], "O88": [1.14, 3.99, 0.0], "O89": [2.34, 0.1, 5.33], "Zn90": [9.83, 5.36, 3.58], "Zn91": [2.28, 2.82, 9.67], "Zn92": [7.39, 9.79, 8.87], "Zn93": [10.49, 3.36, 5.53], "Zn94": [0.44, 1.03, 1.0], "Zn95": [2.74, 4.76, 0.84], "Zn96": [8.29, 6.26, 0.84], "Zn97": [6.44, 6.92, 8.48], "Zn98": [6.34, 9.05, 0.74], "Zn99": [7.48, 4.16, 9.4], "Zn100": [1.2, 10.24, 3.52], "Zn101": [8.39, 1.27, 0.77], "Zn102": [10.22, 1.29, 3.25], "Zn103": [0.48, 7.66, 5.94], "Zn104": [1.86, 7.53, 8.55], "As105": [1.56, 3.1, 3.45]}}, "gap_in_hse06_ev": 2.7, "gap_in_r2scan_ev": 1.5, "levels": [{"charges": "+2/+1", "above_valence_edge_in_hse06_ev": 2.48, "below_conduction_edge_in_hse06_ev": 0.22, "above_valence_edge_in_r2scan_ev": 1.43}, {"charges": "+1/0", "above_valence_edge_in_hse06_ev": 1.49, "below_conduction_edge_in_hse06_ev": 1.22, "above_valence_edge_in_r2scan_ev": 0.71}, {"charges": "0/−1", "above_valence_edge_in_hse06_ev": null, "below_conduction_edge_in_hse06_ev": null, "notes_on_hse06": ["Here there is no value, as a carrier is spread over the cell at charge −1."]}, {"charges": "+2/0", "above_valence_edge_in_hse06_ev": 1.98, "below_conduction_edge_in_hse06_ev": 0.72, "above_valence_edge_in_r2scan_ev": 1.07}], "vertical_levels": [{"from_charge": "+1", "to_charge": "+2", "above_valence_edge_in_hse06_ev": 0.42, "below_conduction_edge_in_hse06_ev": 2.28}, {"from_charge": "+1", "to_charge": "0", "above_valence_edge_in_hse06_ev": 2.81, "below_conduction_edge_in_hse06_ev": -0.11, "notes_on_hse06": ["Here it lies within the conduction band."]}, {"from_charge": "0", "to_charge": "+1", "above_valence_edge_in_hse06_ev": 0.26, "below_conduction_edge_in_hse06_ev": 2.45}], "u_by_charge_in_hse06_ev": {"+1": -0.99}, "states_in_hse06": [{"charge": "+2", "unpaired_electrons": 0, "lowest_of_the_charges_tried_at_fermi_levels": "below 1.98 eV", "formation_energy_in_r2scan_ev": 0.19, "correction_included_in_hse06_ev": 0.66, "bonds_of_the_added_As": "O at 1.73, O at 1.74, O at 1.81, O at 1.86, O at 1.86 Å", "unpaired_electrons_tried_in_either_method": [0], "starts": {"HSE06": 1, "r²SCAN": 11}, "largest_force_ev_per_angstrom": 0.04, "relaxed_positions_of_atoms_that_moved_over_0.15_angstrom": {"Ga9": [9.36, 0.42, 6.58], "O33": [0.97, 1.37, 2.89], "O41": [2.35, 4.56, 2.84], "O66": [0.49, 1.4, 8.05], "O68": [9.75, 9.97, 2.49], "O75": [1.37, 3.05, 5.15], "Zn102": [10.16, 1.13, 3.28]}}, {"charge": "+1", "unpaired_electrons": 1, "carriers": "on or beside the defect", "formation_energy_in_r2scan_ev": 1.62, "correction_included_in_hse06_ev": 0.19, "bonds_of_the_added_As": "O at 1.75, O at 1.76, O at 1.84, O at 2.07 Å", "atoms_with_most_spin": [{"atom": "As105", "spin": 0.31}, {"atom": "O49", "spin": 0.19, "from_the_added_atom_angstrom": 1.8, "bonds": "As at 1.75, In at 2.15 Å"}, {"atom": "O50", "spin": 0.18, "from_the_added_atom_angstrom": 2.1, "bonds": "Ga at 1.90, As at 2.07, In at 2.22, In at 2.31 Å"}, {"atom": "O41", "spin": 0.12, "from_the_added_atom_angstrom": 2.6, "bonds": "Zn at 1.93, In at 2.12, In at 2.14 Å"}], "unpaired_electrons_tried_in_either_method": [1], "starts": {"HSE06": 2, "r²SCAN": 12}, "largest_force_ev_per_angstrom": 0.027, "relaxed_positions_of_atoms_that_moved_over_0.15_angstrom": {"Ga9": [9.31, 0.4, 6.59], "In22": [0.94, 10.43, 9.08], "O33": [0.81, 1.22, 2.99], "O41": [2.7, 5.0, 2.74], "O66": [0.49, 1.38, 8.11], "O75": [1.28, 2.97, 5.18], "Zn93": [10.36, 3.31, 5.6], "Zn102": [10.01, 0.94, 3.33], "As105": [1.37, 2.92, 3.42]}}, {"charge": "0", "unpaired_electrons": 0, "carriers": "on or beside the defect", "lowest_of_the_charges_tried_at_fermi_levels": "above 1.98 eV", "formation_energy_in_r2scan_ev": 2.33, "bonds_of_the_added_As": "O at 1.75, O at 1.83, O at 1.88 Å", "unpaired_electrons_tried_in_either_method": [0, 2], "starts": {"HSE06": 1, "r²SCAN": 19}, "largest_force_ev_per_angstrom": 0.029, "relaxed_positions_of_atoms_that_moved_over_0.15_angstrom": {"Ga9": [9.28, 0.37, 6.61], "In22": [0.97, 10.42, 9.1], "O32": [6.03, 5.87, 4.5], "O33": [0.75, 1.24, 3.01], "O41": [2.98, 5.36, 2.65], "O47": [3.22, 7.93, 4.28], "O49": [-0.45, 3.5, 3.23], "O50": [3.63, 2.3, 3.18], "O64": [6.0, 8.57, 4.12], "O66": [0.44, 1.33, 8.12], "O69": [3.84, 6.45, 0.1], "O74": [8.36, 1.74, 2.66], "O75": [1.14, 2.96, 5.26], "O84": [7.12, 8.1, 6.9], "O85": [6.22, 3.02, 3.5], "Zn93": [10.33, 3.29, 5.63], "Zn102": [9.98, 0.93, 3.33], "As105": [1.22, 3.01, 3.44]}}, {"charge": "−1", "unpaired_electrons": 1, "carriers": "some spread over the cell", "bonds_of_the_added_As": "O at 1.75, O at 1.82, O at 1.88 Å", "atoms_with_most_spin": [{"atom": "In29", "spin": 0.04, "from_the_added_atom_angstrom": 5.4, "bonds": "O at 2.07, O at 2.12, O at 2.17, O at 2.17, O at 2.25 Å"}], "unpaired_electrons_tried_in_either_method": [1], "starts": {"HSE06": 2, "r²SCAN": 18}, "largest_force_ev_per_angstrom": 0.016, "relaxed_positions_of_atoms_that_moved_over_0.15_angstrom": {"Ga9": [9.32, 0.38, 6.63], "In22": [0.94, 10.41, 9.07], "O32": [6.02, 5.88, 4.5], "O33": [0.76, 1.25, 3.01], "O41": [2.99, 5.39, 2.65], "O47": [3.23, 7.95, 4.28], "O49": [-0.45, 3.5, 3.22], "O50": [3.63, 2.3, 3.17], "O64": [6.02, 8.6, 4.1], "O66": [0.38, 1.29, 8.04], "O69": [3.84, 6.45, 0.1], "O74": [8.35, 1.76, 2.65], "O75": [1.14, 2.96, 5.25], "O84": [7.12, 8.1, 6.88], "O85": [6.22, 3.02, 3.51], "O88": [1.18, 4.02, 0.15], "Zn93": [10.33, 3.3, 5.62], "Zn102": [9.98, 0.95, 3.32], "As105": [1.22, 3.02, 3.43]}}]}